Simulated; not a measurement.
{"step": "Si3H8* → SiH3SiH2SiH2* + H*", "covered_by": "PF3*, 7 in the cell, or 4.4 a nm²", "face": "MnP-type RhSi(011)", "about": "Part of a network of reactions for the thermal atomic layer deposition of RhSi on itself. The slab was cut from the crystal at rev-vdW-DF2's lattice (a = 5.570, b = 3.107, c = 6.393 Å), and is 7.0 Å thick, with its lowest 50% of atoms held and Si outermost. In rev-vdW-DF2 it had the lowest surface energy of 38 endings of 9 low-index faces that aren't polar, each in its smallest cell, at chemical potentials midway between those of the film's equilibria with its two neighbouring solids. In rev-vdW-DF2's tests of this slab with Cl, CO and an adatom, a finer k-mesh than the energies' moved an energy of adsorption by up to 0.02 eV (1.2%), and more held layers by 0.05 eV (3.8%), where the percentages are of those energies' mean size. The film is taken to be this form of the crystal, though it may grow in another, or be amorphous.", "method": "Plane-wave PAW DFT in our DFT code. rev-vdW-DF2 made the structures and vibrations, from starts that learned potentials proposed, and r²SCAN+rVV10, optB88-vdW and RPBE are single points on those structures. optB88-vdW is close kin to rev-vdW-DF2, so their agreement shows little. RPBE has no dispersion, so it binds large fragments too weakly, to the slab and to each other. A star marks what is adsorbed. Energies are electronic, with no zero-point energy unless they say so. PET-MAD ran with D3 dispersion. The slab is Rh48Si48, with its lowest 48 atoms held, in a cell of 1.58 nm² by 27.5 Å, with a dipole correction. Its k-mesh is 2×2 shifted for structures and 2×2 shifted for energies, which are extrapolated from a Gaussian smearing of 0.2 eV. Each energy had a search for lower electronic states. rev-vdW-DF2's also tested for a magnet, and the other methods have spin only where it found one. In a bond or a structure the slab's atoms are marked (s) and the layer's (l), and z is from the slab's highest atom under the layer alone. Atoms count as bonded within 1.22 times the sum of their covalent radii plus 0.1 Å, and hollows of different stacking aren't told apart. Wavenumbers are with the slab held still, so by the reduced mass the stretch of a bond to one of its atoms is too low, by up to about half where that atom is much the lighter. The layer is held still too, so the stretch of a heavy atom's bond to one of its light atoms can be several times too low. The layer's copies are spectators, and whatever the equation names is added to them. Every structure has that same count, which stay whole on the slab but are arranged anew, and its energy is taken against the layer alone, as its own search arranged it, which needn't be the lowest way. What is added can squeeze the spectators into the rest of a small cell, which can cost more than on a wide face at this coverage. Only a metal atom that is added, bare or in a complex, may bond to spectators, and not if one of its ligands is their like. Any other bond to one counts as another species, and so as another step. Whether such a layer would form, or last at a process's temperature, isn't tested here. Each reactant and product is at its lowest found, in a cell of its own with the whole layer. But Si3H8* was sought by landing the free molecule, so a lower form may lie behind a barrier. A path may pass through such a form, and the values still count from the given one.", "the_layer_alone_in_rev-vdW-DF2": {"copies_by_their_bonds": {"P to 1 Rh": 7}}, "search": "The learned potential PET-MAD began 18 scans and 40 guesses with the bonds half made, tried tops in 112 further arrangements of the spectators, and refined the lowest. A further search put DFT's top on the clean face among the spectators. DFT tried only the lowest few paths, and a lower one may exist. Moves between sites, of the spectators too, are taken to be faster than the step.", "known_errors": ["Against 15 barriers of small molecules on Ru, Rh, Ir and NiAl, derived from measurements (three are those of functionals that match molecular beams, one of them RPBE), the mean absolute error was 0.41 eV (46% of the mean size) in rev-vdW-DF2, 0.50 (55%) in r²SCAN+rVV10, 0.35 (39%) in optB88-vdW and 0.16 (18%) in RPBE. On average rev-vdW-DF2 put the 7 from the gas 0.56 eV (77%) too low, the 5 splittings on the surface 0.29 eV (31%) too low and the 3 recombinations 0.28 eV (22%) too high. In rev-vdW-DF2, 29 differences between them of over 0.2 eV (0.87 on average) were 58% off, and 86% had the right sign. So rev-vdW-DF2 missed our pass mark (0.2 eV and 25%, with differences under 50% off and 85% right in sign). RPBE met it. Trends between faces are barely tested. No measured case had a halogen, a precursor or a large ligand, or was on Mo or a silicide.", "That check is of clean faces. Among spectators only two values were checked, water's binding among O on Ru and CO's barrier to burning among O on Rh (with 0.44 of a layer, against the measured 0.5), and the mean absolute error was 0.18 eV (20% of the mean size) in rev-vdW-DF2, 0.33 (37%) in r²SCAN+rVV10, 0.18 (21%) in optB88-vdW and 0.27 (30%) in RPBE. These are too few for a pass.", "A lower arrangement may exist. A fragment that is no step's reactant has seldom had such a start.", "Of 161 random states and tops on covered faces, a search twice as long from another seed found one lower by over 0.1 eV for 29 (18%), by 1.12 eV at most, and only a higher one for 25. It found one for 1 of the 2 that had none.", "In 14 random cases with no spin in the narrower cells, VASP's r²SCAN+rVV10 gave the saddles' heights over their two ends within 0.008 eV of this program's on average (1.0% of their mean size), and 0.04 eV at worst."], "outcome": "The top is a saddle that was converged on DFT's forces, with a negative curvature along its mode. DFT relaxations from its two sides gave the structures before and after it. Those could stop at 0.05 eV/Å, so either may be a shelf and no true minimum.", "top_above_the_reactants_eV": {"covered": {"rev-vdW-DF2": 0.04, "r²SCAN+rVV10": -0.08, "optB88-vdW": 0.16, "RPBE": 0.78, "range": "0.86 eV, 325% of their mean size (0.24 eV without RPBE)"}, "clean": {"rev-vdW-DF2": 0.0, "r²SCAN+rVV10": 0.01, "optB88-vdW": 0.01, "RPBE": 0.01}}, "top_above_the_free_molecule_eV": {"covered": {"rev-vdW-DF2": -0.35, "r²SCAN+rVV10": -0.5, "optB88-vdW": -0.41, "RPBE": 0.97, "range": "1.47 eV, 264% of their mean size (0.15 eV without RPBE)", "signs": "differ, but only by RPBE's"}, "clean": {"rev-vdW-DF2": -1.11, "r²SCAN+rVV10": -1.34, "optB88-vdW": -0.87, "RPBE": 0.18}}, "top_above_the_products_eV": {"covered": {"rev-vdW-DF2": 0.49, "r²SCAN+rVV10": 0.65, "optB88-vdW": 0.45, "RPBE": 0.32, "range": "0.33 eV, 69% of their mean size (0.20 eV without RPBE)"}, "clean": {"rev-vdW-DF2": 1.18, "r²SCAN+rVV10": 1.25, "optB88-vdW": 1.18, "RPBE": 1.08}}, "reaction_energy_eV": {"covered": {"rev-vdW-DF2": -0.45, "r²SCAN+rVV10": -0.73, "optB88-vdW": -0.29, "RPBE": 0.46, "range": "1.19 eV, 247% of their mean size (0.44 eV without RPBE)", "signs": "differ, but only by RPBE's"}, "clean": {"rev-vdW-DF2": -1.18, "r²SCAN+rVV10": -1.24, "optB88-vdW": -1.17, "RPBE": -1.07}}, "rise_of_the_top_from_the_clean_face_eV": {"rev-vdW-DF2": 0.76, "r²SCAN+rVV10": 0.84, "optB88-vdW": 0.45, "RPBE": 0.79, "range": "0.39 eV, 55% of their mean size (0.39 eV without RPBE)", "signs": "agree"}, "rates": {"about": "By transition-state theory, at kT/h over the highest in free energy of the top and the two sides, with no tunnelling, diffusion or count of equivalent paths. Where two fragments meet, a constant is per site, and is to be multiplied by both coverages. The adsorbate's atoms vibrate harmonically on a rigid slab, with imaginary modes and those under 50 cm⁻¹ raised to that, which understates the entropy of what is loosely bound. They leave out the layer's own vibrations and the entropy of its arrangements.", "°C": [200, 300, 400], "forward": {"rev-vdW-DF2_zero_point_change_to_the_top_eV": -0.01, "rev-vdW-DF2_prefactor_over_the_top_at_300_°C_per_s": "8.0e+10", "log10_rate_constant_per_s": {"rev-vdW-DF2": [10.6, 10.6, 10.6], "r²SCAN+rVV10": [11.9, 11.7, 11.6], "optB88-vdW": [9.3, 9.6, 9.7], "RPBE": [2.8, 4.1, 5.1], "range": [9.1, 7.6, 6.5], "range_without_RPBE": [2.6, 2.1, 1.9]}}, "backward": {"rev-vdW-DF2_zero_point_change_to_the_top_eV": 0.0, "rev-vdW-DF2_prefactor_over_the_top_at_300_°C_per_s": "6.7e+12", "log10_rate_constant_per_s": {"rev-vdW-DF2": [7.6, 8.5, 9.2], "r²SCAN+rVV10": [5.9, 7.1, 8.0], "optB88-vdW": [8.0, 8.9, 9.5], "RPBE": [9.4, 10.0, 10.5], "range": [3.5, 2.9, 2.5], "range_without_RPBE": [2.1, 1.8, 1.5]}}, "from_the_gas": {"about": "Of an ideal gas that is trapped at every collision, and then either leaves or takes this step, on 15 sites a nm². It assumes a free way to where the path begins, which may be a ready hole in the layer, so the real chance may be orders of magnitude lower.", "collisions_per_site_and_s_at_10_Pa": [8400.0, 7600.0, 7000.0], "log10_chance_per_collision_if_the_way_in_is_free": {"rev-vdW-DF2": [-2.7, -3.2, -3.5], "r²SCAN+rVV10": [-1.1, -1.9, -2.4], "optB88-vdW": [-2.0, -2.6, -3.1], "RPBE": [-16.8, -14.8, -13.4], "range": [15.7, 12.9, 11.0], "range_without_RPBE": [1.6, 1.3, 1.1]}}}, "in_rev-vdW-DF2": {"apart": {"Si3H8*": "it lies clear of the slab", "H*": "H to 1 Si", "SiH3SiH2SiH2*": "Si to 1 Rh and 2 Si; H to 1 Si (×2)"}, "along_the_path": {"before": {"eV_against_the_top_on_the_structures_mesh": -0.03, "parting_Si1–H3_Å": 1.54, "bonded": "no bond to the slab"}, "top": {"eV_against_the_top_on_the_structures_mesh": 0.0, "parting_Si1–H3_Å": 1.65, "bonded": "Si to 1 Rh and 1 Si; H to 1 Si; H to 1 Rh"}, "after": {"eV_against_the_top_on_the_structures_mesh": -0.25, "parting_Si1–H3_Å": 2.68, "bonded": "Si to 1 Rh and 1 Si; H to 1 Si; H to 2 Rh"}}, "at_the_top": {"bonds_to_the_slab_Å": {"Si1–Rh(s)": [2.63], "Si1–Si(s)": [2.76], "H2–Si(s)": [1.85], "H3–Rh(s)": [1.77]}, "own_bonds_Å": {"Si1–H2": 1.57, "Si1–H3": 1.65, "Si1–H4": 1.48, "Si1–Si5": 2.37, "Si5–H6": 1.5, "Si5–H7": 1.49, "Si5–Si8": 2.35, "Si8–H9": 1.49, "Si8–H10": 1.49, "Si8–H11": 1.49}, "bader_charge_e": 0.17, "bader_charges_e": {"Si1": 1.65, "Si5": 1.35, "Si8": 2.05}, "work_function_eV": {"the_layer_alone": 5.37, "with_it": 5.01}, "wavenumbers_cm-1": "16 50 54 91 109 172 189 212 353 368 430 443 472 492 541 638 667 753 773 841 903 919 924 998 1185 1378 1704 2118 2154 2168 2178 2192 2212", "to_the_nearest_spectators_Å": ["H4–F(l) 2.27", "H2–F(l) 2.36", "H2–F(l) 2.53"], "structure_Å": "Si1 0.00 0.00 2.23; H2 -1.53 -0.16 1.92; H3 1.10 -0.70 1.22; H4 0.17 1.46 2.46; Si5 0.06 -0.90 4.42; H6 -0.78 0.13 5.12; H7 -0.63 -2.22 4.51; Si8 2.20 -0.94 5.39; H9 3.07 -1.95 4.74; H10 2.81 0.42 5.29; H11 2.03 -1.28 6.84; Rh(s) 0.58 -0.03 -0.33; Si(s) -1.72 -0.26 0.09; F(l) -1.21 3.26 2.62; F(l) -3.17 -1.42 3.06; F(l) -3.28 1.47 2.76"}}, "notes": ["Si3H8* is bound differently on the clean face (Si to 1 Rh and 1 Si; H to 1 Rh (×2); H to 1 Si (×2); Si to 1 Rh), so the two faces' values are of unlike states.", "Where a top lies below the reactants or the products, the barrier is only the rise to the higher of those.", "In RPBE the reactant lies above the free molecule at this structure, so barriers and rates from that state mean little there."], "doubts": ["The barrier to getting through the layer from the gas has no estimate here, and may be what limits this step.", "Some of these results are doubtful; see the notes after them."], "notes_on_the_results": {"doubts": ["On PET-MAD 8 of 56 starts of Si3H8* broke up, so it may split where it reaches the slab, as most of those starts put it in a ready hole in the layer. Its state is only the lowest that stayed whole.", "In rev-vdW-DF2 3 of 5 starts of Si3H8* on the clean face didn't stay as they were. The lowest of those became SiH3SiHSiH3* + H*, 0.37 eV below the given state, which may be short-lived.", "On PET-MAD 14 of 48 starts of Si3H8* on the clean face broke up, so it may split as it lands. Its state is only the lowest that stayed whole.", "On a rigid slab the saddle has no imaginary mode, so its lowest one is left out of the rates."]}, "run_times": ["a search for a fragment's layers with the learned potential PET-MAD (144 atoms): 4,945 s on 16 vCPUs (AMD EPYC).", "anneals by molecular dynamics, and relaxations with a learned potential, and not DFT (124 atoms): 67 s on one shared H100.", "relaxations with a learned potential, and not DFT (124 atoms): 1 s on one shared H100.", "rev-vdW-DF2 relaxation of a slab in our DFT code, 5 runs (124 atoms): 134 to 338 s each on 16 vCPUs (AMD EPYC, Intel Xeon).", "rev-vdW-DF2 single point on a slab in our DFT code, with a search for lower electronic states, 4 runs (124 to 135 atoms): 41 to 423 s each on 16 vCPUs (AMD EPYC).", "a search for a fragment's poses with the learned potential PET-MAD (107 atoms): 366 s on 16 vCPUs (AMD EPYC).", "a search for a step's saddles with the learned potential PET-MAD, 3 runs (107 to 135 atoms): 963 to 1,963 s each on 16 vCPUs (AMD EPYC, Intel Xeon).", "a search for a fragment's poses among spectators with the learned potential PET-MAD (135 atoms): 1,029 s on 16 vCPUs (Intel Xeon).", "rev-vdW-DF2 search for a saddle and its ends in our DFT code, with the learned potential PET-MAD choosing the steps (135 atoms): 1,010 s on 16 vCPUs (Intel Xeon).", "r²SCAN+rVV10 single point on a slab in our DFT code, with a search for lower electronic states, 2 runs (124 to 135 atoms): 195 to 258 s each on 16 vCPUs (AMD EPYC, Intel Xeon).", "optB88-vdW single point on a slab in our DFT code, with a search for lower electronic states, 2 runs (124 to 135 atoms): 46 to 47 s each on 16 vCPUs (AMD EPYC).", "RPBE single point on a slab in our DFT code, with a search for lower electronic states, 2 runs (124 to 135 atoms): 38 to 73 s each on 16 vCPUs (AMD EPYC, Intel Xeon).", "rev-vdW-DF2 force constants of an adsorbate by finite differences in our DFT code, 2 runs (135 atoms): 818 to 1,384 s each on 16 vCPUs (AMD EPYC, Intel Xeon)."]}